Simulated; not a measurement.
{"material": "ScPt on Cd₂SeTe(001)", "family": "metallic compounds on III–V and II–VI semiconductors", "design": {"semiconductor": "Cd2SeTe", "face": "(001)", "contact": "ScPt"}, "name": "ScPt on Cd₂SeTe(001)", "semiconductor": "Cd2SeTe", "semiconductor_face": "(001)", "contact": "ScPt", "contact_structure": "relaxed from COD 1523662", "contact_space_group": "Pm-3m", "spin": "none, so any magnetic order is left out", "terminating_element": null, "segregated_element": null, "method": "Periodic cells of alternating semiconductor and contact, each with two interfaces and its own orientation of the contact, which takes the strain. The learned potential PET-MAD chose each cell's endings and arrangement. Our DFT code then relaxed all but the semiconductor's middle in r²SCAN (PAW, 480 eV). A barrier joins r²SCAN's Fermi level to the bulk's HSE06 band edges through the electrostatic potential in that middle, with spin–orbit coupling in the valence edge. It and the interface energy are means of the cell's two interfaces. The interface energy is against the bulk semiconductor and the strained contact, whose strain energy is the learned potential's, at the chemical potentials given, which are in the middle of any range that is left free, and against the pure element for any added atoms. That with no reservoir has each cell at the potentials that favour it least, of those that the two crystals allow with the difference between the two mixed elements held as given. A relaxation has settled once its forces are under 0.12 eV/Å and the next step promises under 0.03 eV, or once they are under 0.35 eV/Å and two steps have gained under 0.03 eV.", "check_against_measurements": {"summary": "This method failed its comparison with measurements on such contacts. Against 47 published barriers of cleanly laid contacts on III–V crystals, nearly all pure metals and two on an antimony-covered face, it was 0.30 eV off (root mean square), and 0.19 eV too low on average. The difference between two contacts on one crystal was 0.22 eV off, which is worse than the 0.17 eV of predicting none, though the difference between two semiconductors under one metal did beat that. These compounds, the ordered alloys and interface energies are unchecked. So these values are this method's, and aren't known to be a real contact's.", "properties": {}}, "notes": ["every interface is clean and at 0 K; the search lets the outer 3 to 4 Å of each crystal mix, which for a reactive metal can take up most or all of the contact, as that may be only 11 Å thick", "the search is short and can miss the lowest arrangement, and the barriers have no image lowering or band bending", "the k-mesh is shifted to leave out the zone's centre, so states at a band's very edge aren't sampled; a negative barrier means that the Fermi level lies in the band, and its size is rough", "VASP supplied the band edges' small steps from the k-mesh to the true extrema, and the spin–orbit shift", "the two mixed elements' chemical potentials differ as the energies of formation of CdSe and CdTe do, or as nearly as the contact allows", "Cd₂SeTe is an ordered crystal, which stands for the alloy with equal parts", "a parent compound's calculated gap is 0.2 to 0.4 eV too narrow, so this crystal's is probably narrower than the real alloy's", "the comparison with measurements above has no II–VI crystal; in a separate one, electron barriers on ZnS, ZnTe and CdTe were nearly 0.4 eV too low"], "caution": "Some of these results are doubtful; see the notes after them.", "electron_barrier_eV": -0.12, "hole_barrier_eV": 1.22, "hse06_band_gap_eV": 1.1, "interface_energy_J_per_m2": 0.13, "interface_energy_with_no_reservoir_J_per_m2": 1.23, "values_are": "means over the cells", "cells_without_a_result": 0, "barrier_standard_error_eV": 0.39, "barrier_standard_error_is": "from the difference between a cell's two interfaces", "chemical_potentials_against_the_elements_eV": {"Cd": -0.55, "Se": -0.95, "Te": -0.55, "Sc": -1.32, "Pt": -1.32}, "cells": [{"contact_face": "(100)", "contact_strains_percent": [-3.1, -3.1], "area_angstrom2": 40.5, "formula": "Cd15Pt16Sc20Se11Te8", "electron_barrier_eV": -0.09, "hole_barrier_eV": 1.19, "interface_energy_J_per_m2": 0.15, "rough_electron_barriers_at_the_semiconductors_upper_and_lower_faces_from_the_field_in_its_middle_eV": [-0.72, 0.54], "k_mesh": [4, 4, 1], "largest_force_eV_per_angstrom": 0.272, "relaxation_settled": true, "thickest_mixed_layer_angstrom": 0.0, "contact_atoms": 36, "contact_atoms_over_3.6_angstrom_from_the_semiconductors": 28, "structure_from_the_learned_potential": {"lattice_angstrom": [[4.5, 4.501, 0.0], [-4.5, 4.501, 0.0], [-1.154, -3.386, 42.636]], "species": ["Pt", "Pt", "Pt", "Pt", "Sc", "Sc", "Sc", "Sc", "Se", "Se", "Cd", "Te", "Te", "Cd", "Cd", "Se", "Se", "Cd", "Cd", "Te", "Te", "Cd", "Cd", "Se", "Se", "Cd", "Cd", "Te", "Te", "Cd", "Cd", "Se", "Se", "Cd", "Cd", "Te", "Te", "Cd", "Cd", "Se", "Se", "Se", "Sc", "Sc", "Sc", "Sc", "Pt", "Pt", "Pt", "Pt", "Sc", "Sc", "Sc", "Sc", "Pt", "Pt", "Pt", "Pt", "Sc", "Sc", "Sc", "Sc", "Pt", "Pt", "Pt", "Pt", "Sc", "Sc", "Sc", "Sc"], "cartesian_positions_angstrom": [[-2.256, 4.498, -17.305], [2.242, 4.549, -17.287], [-0.079, 2.261, -16.749], [0.059, 6.761, -16.697], [2.234, 2.259, -15.459], [4.487, 4.516, -15.339], [-0.017, 4.507, -15.339], [2.242, 6.76, -15.221], [-2.264, 4.609, -13.753], [2.236, 4.406, -13.755], [-2.256, 6.746, -11.42], [0.367, 6.75, -10.996], [-0.379, 2.252, -10.996], [-0.004, 9.001, -9.288], [-0.003, 4.5, -9.285], [2.246, 4.484, -7.793], [-2.256, 4.518, -7.794], [-2.25, 6.751, -6.324], [2.25, 6.751, -6.324], [0.0, 6.751, -4.631], [0.0, 2.25, -4.631], [0.0, 0.0, -2.94], [0.0, 4.501, -2.94], [2.25, 4.501, -1.47], [-2.25, 4.501, -1.47], [-2.25, 6.751, 0.0], [2.25, 6.751, 0.0], [0.0, 6.751, 1.693], [0.0, 2.25, 1.693], [0.0, 0.0, 3.384], [0.0, 4.501, 3.384], [2.25, 4.501, 4.854], [-2.25, 4.501, 4.854], [-2.25, 6.751, 6.324], [2.25, 6.751, 6.324], [-0.002, 6.742, 7.994], [-0.0, 2.238, 8.115], [-4.426, 4.435, 9.703], [-0.083, 4.542, 9.695], [-2.255, 4.46, 11.248], [3.368, 3.499, 11.962], [1.047, 5.508, 11.984], [-1.2, 5.677, 13.425], [1.106, 7.836, 13.432], [3.296, 5.576, 13.667], [1.126, 3.447, 13.691], [1.095, 1.09, 15.073], [-1.183, 3.42, 15.105], [3.346, 3.358, 15.44], [1.076, 5.67, 15.442], [-1.208, 5.595, 16.979], [1.051, 3.353, 16.995], [-3.376, 3.426, 16.986], [-1.131, 1.166, 16.994], [3.335, 3.381, 18.61], [1.079, 5.634, 18.618], [1.08, 1.147, 18.762], [-1.158, 3.379, 18.747], [-1.15, 5.653, 20.399], [1.104, 3.404, 20.41], [-3.434, 3.369, 20.393], [-1.183, 1.114, 20.404], [3.346, 3.383, 22.232], [1.083, 5.645, 22.089], [1.086, 1.13, 22.021], [-1.176, 3.384, 22.124], [-1.171, 5.622, 23.83], [1.072, 3.38, 23.82], [-3.4, 3.394, 23.826], [-1.156, 1.147, 23.828]]}, "structure_relaxed_in_r2scan": {"lattice_angstrom": [[4.5, 4.501, 0.0], [-4.5, 4.501, 0.0], [-1.08, -3.394, 42.948]], "species": ["Pt", "Pt", "Pt", "Pt", "Sc", "Sc", "Sc", "Sc", "Se", "Se", "Cd", "Te", "Te", "Cd", "Cd", "Se", "Se", "Cd", "Cd", "Te", "Te", "Cd", "Cd", "Se", "Se", "Cd", "Cd", "Te", "Te", "Cd", "Cd", "Se", "Se", "Cd", "Cd", "Te", "Te", "Cd", "Cd", "Se", "Se", "Se", "Sc", "Sc", "Sc", "Sc", "Pt", "Pt", "Pt", "Pt", "Sc", "Sc", "Sc", "Sc", "Pt", "Pt", "Pt", "Pt", "Sc", "Sc", "Sc", "Sc", "Pt", "Pt", "Pt", "Pt", "Sc", "Sc", "Sc", "Sc"], "cartesian_positions_angstrom": [[-2.337, 4.575, -17.376], [2.178, 4.469, -17.34], [-0.221, 2.264, -16.678], [0.259, 6.742, -16.543], [2.271, 2.26, -15.62], [4.5, 4.516, -15.26], [0.015, 4.491, -15.228], [2.267, 6.753, -14.853], [-2.252, 4.713, -13.705], [2.263, 4.292, -13.684], [-2.237, 6.758, -11.468], [0.38, 6.748, -10.964], [-0.356, 2.25, -10.975], [0.006, 9.001, -9.273], [0.004, 4.498, -9.271], [2.256, 4.481, -7.77], [-2.245, 4.521, -7.769], [-2.25, 6.751, -6.324], [2.25, 6.751, -6.324], [0.0, 6.751, -4.631], [0.0, 2.25, -4.631], [0.0, 0.0, -2.94], [0.0, 4.501, -2.94], [2.25, 4.501, -1.47], [-2.25, 4.501, -1.47], [-2.25, 6.751, 0.0], [2.25, 6.751, 0.0], [0.0, 6.751, 1.693], [0.0, 2.25, 1.693], [0.0, 0.0, 3.384], [0.0, 4.501, 3.384], [2.25, 4.501, 4.854], [-2.25, 4.501, 4.854], [-2.25, 6.751, 6.324], [2.25, 6.751, 6.324], [-0.003, 6.746, 7.953], [-0.004, 2.249, 8.07], [-4.447, 4.451, 9.659], [-0.111, 4.542, 9.661], [-2.282, 4.513, 11.156], [3.332, 3.45, 11.884], [1.106, 5.564, 11.879], [-1.182, 5.668, 13.325], [1.121, 7.842, 13.324], [3.301, 5.549, 13.569], [1.134, 3.47, 13.564], [1.108, 1.12, 14.977], [-1.179, 3.403, 14.942], [3.304, 3.391, 15.499], [1.111, 5.626, 15.485], [-1.215, 5.571, 16.972], [1.024, 3.335, 17.025], [-3.353, 3.438, 16.953], [-1.116, 1.194, 17.022], [3.342, 3.37, 18.661], [1.073, 5.656, 18.659], [1.082, 1.129, 18.946], [-1.166, 3.383, 18.915], [-1.133, 5.661, 20.559], [1.113, 3.419, 20.545], [-3.444, 3.355, 20.563], [-1.195, 1.112, 20.568], [3.334, 3.386, 22.306], [1.089, 5.59, 22.36], [1.084, 1.171, 22.302], [-1.164, 3.385, 22.211], [-1.167, 5.582, 24.139], [1.099, 3.38, 24.188], [-3.423, 3.395, 24.022], [-1.156, 1.2, 24.152]]}}, {"contact_face": "(110)", "contact_strains_percent": [2.8, -3.1], "area_angstrom2": 60.8, "formula": "Cd23Pt23Sc25Se16Te12", "electron_barrier_eV": -0.15, "hole_barrier_eV": 1.25, "interface_energy_J_per_m2": 0.11, "rough_electron_barriers_at_the_semiconductors_upper_and_lower_faces_from_the_field_in_its_middle_eV": [-0.6, 0.29], "k_mesh": [4, 4, 1], "largest_force_eV_per_angstrom": 0.096, "relaxation_settled": true, "thickest_mixed_layer_angstrom": 0.3, "contact_atoms": 48, "contact_atoms_over_3.6_angstrom_from_the_semiconductors": 29, "structure_from_the_learned_potential": {"lattice_angstrom": [[4.5, 4.501, 0.0], [-9.0, 4.501, 0.0], [0.212, -0.523, 41.066]], "species": ["Sc", "Sc", "Sc", "Sc", "Pt", "Pt", "Pt", "Pt", "Pt", "Pt", "Pt", "Pt", "Sc", "Sc", "Sc", "Sc", "Se", "Se", "Sc", "Cd", "Se", "Cd", "Te", "Te", "Te", "Cd", "Cd", "Cd", "Se", "Se", "Se", "Cd", "Cd", "Cd", "Te", "Te", "Te", "Cd", "Cd", "Cd", "Se", "Se", "Se", "Cd", "Cd", "Cd", "Te", "Te", "Te", "Cd", "Cd", "Cd", "Se", "Se", "Se", "Cd", "Cd", "Cd", "Te", "Te", "Te", "Cd", "Cd", "Cd", "Se", "Se", "Se", "Sc", "Sc", "Sc", "Sc", "Se", "Pt", "Pt", "Pt", "Pt", "Pt", "Pt", "Pt", "Sc", "Sc", "Sc", "Sc", "Sc", "Pt", "Sc", "Pt", "Sc", "Pt", "Sc", "Pt", "Sc", "Pt", "Sc", "Pt", "Sc", "Pt", "Sc", "Pt"], "cartesian_positions_angstrom": [[0.952, 3.951, -18.403], [-2.396, 7.273, -18.439], [-1.357, 1.644, -18.386], [-4.69, 4.99, -18.435], [-5.266, 7.839, -18.226], [-7.477, 5.611, -18.2], [-1.876, 4.474, -18.167], [-4.139, 2.193, -18.127], [-0.149, 2.782, -16.323], [-3.606, 6.206, -16.309], [-5.796, 3.888, -16.242], [1.816, 5.26, -16.153], [-8.589, 4.414, -15.934], [-6.355, 6.758, -15.838], [-3.052, 3.439, -15.819], [-0.868, 5.586, -15.756], [2.852, 4.429, -14.035], [-6.927, 5.045, -13.915], [-0.11, 2.186, -13.708], [-3.684, 6.523, -13.587], [-1.861, 4.196, -13.536], [-2.343, 2.479, -11.225], [-4.831, 6.73, -11.056], [-0.475, 6.774, -10.987], [0.332, 2.264, -10.85], [-4.53, 4.55, -9.335], [-4.377, 8.832, -9.322], [0.026, 4.661, -9.202], [-6.733, 4.499, -7.765], [2.313, 4.518, -7.83], [-2.281, 4.485, -7.818], [-2.25, 6.751, -6.324], [-6.75, 6.751, -6.324], [-2.25, 2.25, -6.324], [0.0, 6.751, -4.631], [-4.5, 6.751, -4.631], [0.0, 2.25, -4.631], [-4.5, 4.501, -2.94], [0.0, 0.0, -2.94], [0.0, 4.501, -2.94], [-6.75, 4.501, -1.47], [2.25, 4.501, -1.47], [-2.25, 4.501, -1.47], [-2.25, 6.751, 0.0], [-6.75, 6.751, 0.0], [-2.25, 2.25, 0.0], [0.0, 6.751, 1.693], [-4.5, 6.751, 1.693], [0.0, 2.25, 1.693], [-4.5, 4.501, 3.384], [0.0, 0.0, 3.384], [0.0, 4.501, 3.384], [-6.75, 4.501, 4.854], [2.25, 4.501, 4.854], [-2.25, 4.501, 4.854], [-2.25, 6.751, 6.324], [-6.75, 6.751, 6.324], [-2.25, 2.25, 6.324], [-0.007, 6.715, 8.036], [-4.492, 6.749, 8.021], [-0.006, 2.246, 8.102], [-4.492, 4.483, 9.614], [-0.073, 4.516, 9.757], [-8.919, 4.452, 9.721], [2.265, 4.445, 11.098], [-6.642, 4.332, 11.264], [-2.384, 4.748, 11.328], [-2.33, 6.817, 13.1], [-4.569, 4.67, 13.153], [1.306, 3.227, 13.28], [-1.14, 1.043, 13.311], [0.355, 6.471, 13.439], [-1.413, 3.735, 13.505], [-7.387, 5.074, 13.681], [-4.97, 7.335, 13.824], [-3.195, 5.508, 15.457], [0.03, 2.238, 15.543], [-5.624, 3.391, 15.489], [2.359, 4.415, 15.72], [-0.461, 5.026, 15.677], [-2.745, 2.798, 15.697], [-6.142, 6.125, 15.857], [-3.847, 8.428, 15.909], [-1.095, 1.169, 18.013], [-5.046, 7.313, 18.182], [-4.47, 4.493, 17.942], [0.608, 6.184, 18.069], [1.114, 3.372, 18.009], [-7.335, 5.123, 18.301], [-2.199, 6.742, 17.95], [-1.718, 4.002, 18.116], [-2.781, 2.798, 20.447], [2.326, 4.463, 20.253], [-6.14, 6.173, 20.479], [-5.53, 3.313, 20.194], [-0.514, 5.061, 20.44], [0.013, 2.259, 20.352], [-3.89, 8.424, 20.487], [-3.351, 5.63, 20.246]]}, "structure_relaxed_in_r2scan": {"lattice_angstrom": [[4.5, 4.501, 0.0], [-9.0, 4.501, 0.0], [0.275, -0.585, 41.234]], "species": ["Sc", "Sc", "Sc", "Sc", "Pt", "Pt", "Pt", "Pt", "Pt", "Pt", "Pt", "Pt", "Sc", "Sc", "Sc", "Sc", "Se", "Se", "Sc", "Cd", "Se", "Cd", "Te", "Te", "Te", "Cd", "Cd", "Cd", "Se", "Se", "Se", "Cd", "Cd", "Cd", "Te", "Te", "Te", "Cd", "Cd", "Cd", "Se", "Se", "Se", "Cd", "Cd", "Cd", "Te", "Te", "Te", "Cd", "Cd", "Cd", "Se", "Se", "Se", "Cd", "Cd", "Cd", "Te", "Te", "Te", "Cd", "Cd", "Cd", "Se", "Se", "Se", "Sc", "Sc", "Sc", "Sc", "Se", "Pt", "Pt", "Pt", "Pt", "Pt", "Pt", "Pt", "Sc", "Sc", "Sc", "Sc", "Sc", "Pt", "Sc", "Pt", "Sc", "Pt", "Sc", "Pt", "Sc", "Pt", "Sc", "Pt", "Sc", "Pt", "Sc", "Pt"], "cartesian_positions_angstrom": [[0.923, 3.956, -18.419], [-2.416, 7.282, -18.477], [-1.37, 1.671, -18.425], [-4.72, 5.019, -18.468], [-5.261, 7.843, -18.296], [-7.509, 5.614, -18.249], [-1.869, 4.45, -18.197], [-4.131, 2.19, -18.185], [-0.211, 2.82, -16.294], [-3.58, 6.184, -16.328], [-5.814, 3.88, -16.287], [1.874, 5.235, -16.204], [-8.601, 4.406, -15.932], [-6.381, 6.73, -15.841], [-3.073, 3.433, -15.822], [-0.845, 5.561, -15.768], [2.85, 4.414, -14.024], [-6.943, 5.028, -13.866], [-0.104, 2.101, -13.693], [-3.719, 6.536, -13.606], [-1.827, 4.189, -13.542], [-2.364, 2.497, -11.251], [-4.807, 6.725, -11.029], [-0.492, 6.768, -10.951], [0.308, 2.278, -10.813], [-4.519, 4.539, -9.318], [-4.366, 8.848, -9.314], [0.028, 4.659, -9.173], [-6.72, 4.501, -7.739], [2.323, 4.515, -7.8], [-2.277, 4.488, -7.782], [-2.25, 6.751, -6.324], [-6.75, 6.751, -6.324], [-2.25, 2.25, -6.324], [0.0, 6.751, -4.631], [-4.5, 6.751, -4.631], [0.0, 2.25, -4.631], [-4.5, 4.501, -2.94], [0.0, 0.0, -2.94], [0.0, 4.501, -2.94], [-6.75, 4.501, -1.47], [2.25, 4.501, -1.47], [-2.25, 4.501, -1.47], [-2.25, 6.751, 0.0], [-6.75, 6.751, 0.0], [-2.25, 2.25, 0.0], [0.0, 6.751, 1.693], [-4.5, 6.751, 1.693], [0.0, 2.25, 1.693], [-4.5, 4.501, 3.384], [0.0, 0.0, 3.384], [0.0, 4.501, 3.384], [-6.75, 4.501, 4.854], [2.25, 4.501, 4.854], [-2.25, 4.501, 4.854], [-2.25, 6.751, 6.324], [-6.75, 6.751, 6.324], [-2.25, 2.25, 6.324], [-0.0, 6.696, 8.005], [-4.49, 6.756, 7.989], [-0.003, 2.252, 8.089], [-4.457, 4.48, 9.586], [-0.064, 4.524, 9.789], [-8.872, 4.45, 9.725], [2.297, 4.41, 11.08], [-6.597, 4.277, 11.204], [-2.374, 4.728, 11.308], [-2.317, 6.8, 13.091], [-4.518, 4.628, 13.154], [1.249, 3.271, 13.28], [-1.167, 1.09, 13.304], [0.398, 6.379, 13.436], [-1.442, 3.754, 13.62], [-7.36, 5.103, 13.641], [-4.993, 7.317, 13.718], [-3.22, 5.51, 15.496], [0.085, 2.208, 15.613], [-5.579, 3.36, 15.499], [2.377, 4.417, 15.723], [-0.467, 5.022, 15.742], [-2.733, 2.8, 15.754], [-6.12, 6.133, 15.822], [-3.851, 8.41, 15.834], [-1.151, 1.203, 18.058], [-5.106, 7.386, 18.208], [-4.51, 4.548, 17.986], [0.521, 6.264, 18.2], [1.091, 3.429, 18.056], [-7.401, 5.178, 18.278], [-2.252, 6.788, 17.98], [-1.761, 4.05, 18.236], [-2.816, 2.837, 20.554], [2.279, 4.516, 20.336], [-6.175, 6.208, 20.558], [-5.614, 3.405, 20.273], [-0.547, 5.095, 20.542], [-0.005, 2.288, 20.398], [-3.91, 8.448, 20.558], [-3.401, 5.684, 20.312]]}}], "notes_on_the_results": {"notes": ["in cells 1 and 2 the two interfaces together are rich in the semiconductor's anions, as the search could choose among a face's endings and add atoms; a real contact with fewer to draw on could have another barrier", "at electron barriers under 0.14 eV the Fermi level is inside r²SCAN's own conduction band, whose electrons may hold the barrier up", "the search could add or remove atoms at the chemical potentials given, as if from a reservoir, and the interface energy includes what that gained; had the two crystals been their only source, with pure elements left over or the alloy's proportions shifted, the same cells would give 1.23 J/m², or less if those elements reacted in turn", "along (001) this ordered alloy is a stack of pure planes, and the search tried only three of each face's four endings, so which parent compound's layer meets the contact, and a surplus of up to a plane, may come from that limit or from only a slight preference"]}, "run_times": ["structure search with the learned potential PET-MAD, 2 runs (70 to 99 atoms): 397 to 669 s each on 16 vCPUs (AMD EPYC).", "r²SCAN relaxation in our DFT code, 2 runs (70 to 99 atoms): 115 to 230 s each on 16 vCPUs (AMD EPYC).", "r²SCAN single point in our DFT code (70 atoms): 188 s on 16 vCPUs (AMD EPYC).", "r²SCAN single point in our DFT code (99 atoms): 196 s on 16 vCPUs (AMD EPYC)."]}